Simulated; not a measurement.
{"formula": "FeIn2S4", "space_group": "Fd-3m", "property": "band gap and magnetic moments under pressure", "method": {"name": "r²SCAN, from cells of slightly less and more volume with the shape and atoms relaxed, at 0 K", "program": "dft", "known_error": "In our tests of r²SCAN on nine mostly stiff crystals without moments, the gap's dE/d ln V was on average 1.0 eV from the measured one and its dE/dP 7 meV per GPa, though a soft crystal's error per GPa can be many times that, and those tests say nothing of a magnet's slopes."}, "notes": ["The remaining notes are on the crystal's structure and ground state.", "r²SCAN can choose the wrong magnetic order, or give one to a crystal that really has none."], "caution": "The crystal's structure or ground state is in some doubt; see the notes after the results.", "structure": {"origin_choice": 2, "cell": {"a": 10.64}, "sites": [["Fe", "8a", 0.125, 0.125, 0.125], ["In", "16d", 0.5, 0.5, 0.5], ["S", "32e", 0.2535, 0.2535, 0.2535]], "relaxed_in": "r²SCAN", "starting_structure": "a calculated one from the Alexandria database"}, "values": {"gap_slope_with_pressure_meV_per_GPa": -29.3, "gap_slope_with_log_volume_eV": 2.26, "least_direct_gap_slope_with_log_volume_eV": 2.26, "log_moment_slope_with_log_volume": 0.11, "hydrostatic_bulk_modulus_GPa": 77.0}, "ground_state": {"method": "r²SCAN", "program": "dft", "energy_above_hull_meV_per_atom": 16, "band_gap_eV": 0.13, "magnetic_order": "antiferromagnetic"}, "notes_on_the_results": {"notes": ["With 1% less and more volume (steps of 0.01 in ln V), and the shape and atoms relaxed, in the same magnetic order, the pressure changes by +0.79 and −0.75 GPa, which is a bulk modulus of 77.0 GPa.", "The r²SCAN gap changes by −23 meV when squeezed and by +22 meV when stretched, so dE/d ln V is 2.26 eV and dE/dP is −29.3 meV per GPa.", "The gap stays direct, so the least direct gap has nearly the same slope.", "The integral of the spin density's size, which is 0.56 μB per atom, changes by −0.11% when squeezed and by +0.11% when stretched, so d ln m/d ln V is 0.11.", "The remaining notes are on the crystal's structure and ground state.", "In its magnetic order, a distortion strains the crystal by up to 1.0% and shifts atoms by up to 0.01 Å, which is averaged out in the structure that is given.", "Calculated moments can open a gap as narrow as this crystal's in one that is really a metal, as r²SCAN's do in TaSe₂, though a real gap may also be wider."]}, "run_times": {"this_property": ["r²SCAN relaxation in a fixed cell, 6 runs (28 atoms, 72 k-points, spin-polarised): from 24 s (2 steps) to 84 s (3 steps) on 16 vCPUs, summing to 4.7 min.", "r²SCAN single point with band energies, 3 runs (28 atoms, 72 k-points, bands at 73 k-points, spin-polarised): 43 to 84 s each on 16 vCPUs, summing to 3.4 min.", "Together these used 2.1 vCPU-hours."]}}